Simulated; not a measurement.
{"formula": "TiFe6Sn6", "space_group": "P6/mmm", "property": "altermagnetism and spin splitting", "method": {"name": "r²SCAN", "program": "dft", "known_error": "Its classing of a given order agreed with a second analysis for all 137 antiferromagnets in our tests, so it is as sure as the calculated order and structure."}, "notes": ["The values leave out spin–orbit coupling.", "The remaining notes are on the crystal's structure and ground state.", "r²SCAN puts the magnetic metals Cr, Fe and Co too low in energy beside many of their compounds, so one that has been made can seem unstable, most of all where that element is among its competing phases. r²SCAN puts grey tin, the reference for Sn, about 0.1 eV per atom too far below white tin, the metal (against the real difference in Mehl et al., arXiv:2010.07168). So a metal's formation energy can be about 0.1 eV too high for each Sn atom, as our fit to measured intermetallics also finds, with a wide scatter. That changes its energy above the hull only where elemental Sn is a competing phase.", "r²SCAN can give a metal moments that are too large, or that the real one lacks, and can choose the wrong order."], "structure": {"cell": {"a": 5.323, "c": 8.918}, "sites": [["Ti", "1a", 0, 0, 0], ["Fe", "6i", 0.5, 0, 0.2476], ["Sn", "2c", "1/3", "2/3", 0], ["Sn", "2d", "1/3", "2/3", 0.5], ["Sn", "2e", 0, 0, 0.3193]], "relaxed_in": "r²SCAN", "starting_structure": "a guess, made by putting other elements into a known structure and scaling its cell"}, "values": {"is_altermagnet": false, "largest_spin_moment_within_a_sphere_μB": 2.69, "best_other_order_less_best_altermagnet_meV_per_magnetic_atom": -305}, "ground_state": {"method": "r²SCAN", "program": "dft", "energy_above_hull_meV_per_atom": 76, "magnetic_order": "antiferromagnetic"}, "notes_on_the_results": {"notes": ["In the calculated order, spins are parallel out to 2.66 Å, and opposed in all of the Fe–Fe pairs at 4.42 Å and in all at 4.50 Å. The real crystal's pattern can be another.", "It isn't an altermagnet, since an inversion takes one spin's atoms to the other's, which makes the two spins' bands the same at every k-point. Of the orders that were searched, the best altermagnet lies 305 meV per Fe higher. That compares the best order of each sort on the structure and k-points of the search's rougher runs, and so leaves out what each gains by relaxing."]}}